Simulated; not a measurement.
{"formula": "Sc3TaMn8", "space_group": "P1", "property": "relaxed structure and formation energy", "method": {"name": "r²SCAN", "program": "dft", "known_error": "On magnetic metals in our tests, it missed measured formation enthalpies by 0.08 eV per atom and volumes by 2% on average. Its competing phases and elements may have used any of our builds. Put on one zero, their energies agreed within 0.13 meV per atom in nine of ten, but about one magnetic run in fifty ended in another state."}, "notes": ["A learned potential took the relaxation's first steps, and DFT finished it. No distortion of lower symmetry was looked for, except any that an order of spins or orbitals brings, so the crystal may be unstable against one.", "The values with spin–orbit coupling rest on a further run, with no atom moved and the spins started along c. All the others leave it out.", "The hull is built from a list of measured and predicted phases of these elements, in the same method. Most of those were relaxed by a learned potential and then loosely by DFT, which in a few left the potential's cell as it was.", "In our tests the cohesive energies of 22 transition metals missed by 0.4 eV per atom on average, and a compound carries its elements' errors in proportion.", "The states at the Fermi level are averaged over about 0.1 eV.", "A label such as Sc1 counts that element's sites, in the structure's order.", "The formation energy is relative to hcp Sc (ferromagnetic in r²SCAN, unlike the real metal; the moments lower that metal by about 40 meV per Sc atom), bcc Ta and antiferromagnetic δ-Mn (lower in r²SCAN than its usual form).", "Our list of phases has no other structure of this formula, so none was compared.", "r²SCAN can give a metal moments that are too large, or that the real one lacks, and can choose the wrong order.", "r²SCAN's large moments on Mn made several metals' volumes over 5% too large in our tests."], "structure": {"cell": {"a": 5.089, "b": 5.131, "c": 8.854, "alpha": 74.25, "beta": 73.53, "gamma": 60.49}, "sites": [["Sc", "1a", 0, 0, 0], ["Sc", "1a", 0.1519, 0.131, 0.6207], ["Sc", "1a", 0.5292, 0.5049, 0.4909], ["Ta", "1a", 0.6209, 0.6263, 0.1244], ["Mn", "1a", 0.069, 0.5663, 0.8168], ["Mn", "1a", 0.076, 0.0671, 0.3025], ["Mn", "1a", 0.0803, 0.5663, 0.303], ["Mn", "1a", 0.3126, 0.3143, 0.0597], ["Mn", "1a", 0.5744, 0.0634, 0.8152], ["Mn", "1a", 0.5736, 0.5672, 0.8157], ["Mn", "1a", 0.5809, 0.0631, 0.303], ["Mn", "1a", 0.8469, 0.8159, 0.5597]], "relaxed_in": "r²SCAN", "before_relaxation": {"source": "a calculated one from the Alexandria database", "space_group": "R3m", "cell": {"a": 4.874, "c": 24.044}, "sites": [["Sc", "3a", 0, 0, 0], ["Sc", "3a", 0, 0, 0.1249], ["Sc", "3a", 0, 0, 0.4992], ["Ta", "3a", 0, 0, 0.6241], ["Mn", "3a", 0, 0, 0.3121], ["Mn", "3a", 0, 0, 0.8121], ["Mn", "9b", 0.1662, 0.8338, 0.8968], ["Mn", "9b", 0.1678, 0.8322, 0.3941]]}}, "values": {"formation_energy_eV_per_atom": -0.073, "energy_above_hull_meV_per_atom": 55, "cohesive_energy_eV_per_atom": 3.9, "band_gap_eV": 0.0, "states_at_fermi_level_per_eV_per_atom": 0.76, "unenhanced_sommerfeld_coefficient_mJ_per_K2_per_mol_of_atoms": 1.78, "density_g_per_cm3": 6.58, "volume_Å3_per_atom": 15.88, "magnetic_order": "ferrimagnetic", "kind_of_order_is_decided_in_this_method": true, "net_moment_μB_per_formula_unit": 0.18, "formation_energy_with_spin_orbit_eV_per_atom": -0.074, "band_gap_with_spin_orbit_eV": 0.0, "states_at_fermi_level_with_spin_orbit_per_eV_per_atom": 0.75, "dimensions_of_bonding": 3, "is_polar": true, "nearest_neighbours_Å": {"Mn–Mn": 2.5, "Ta–Mn": 2.88, "Sc–Mn": 2.9}, "neighbours": {"Sc1": "12 Mn at 2.90 to 3.05 Å, 3 Ta (1 at 3.12, 1 at 3.14 and 1 at 3.15 Å) and 1 Sc at 3.18 Å", "Sc2": "12 Mn at 2.96 to 3.11 Å and 4 Sc at 3.14 to 3.18 Å", "Sc3": "12 Mn at 2.95 to 3.14 Å, 1 Ta at 3.08 Å and 3 Sc (1 at 3.14, 1 at 3.15 and 1 at 3.16 Å)", "Ta": "12 Mn at 2.88 to 3.03 Å and 4 Sc at 3.08 to 3.15 Å", "Mn1 and Mn5": "6 Mn at 2.50 to 2.60 Å, 5 Sc at 2.92 to 3.14 Å and 1 Ta at 2.99 to 3.02 Å [icosahedron]", "Mn2 and Mn3": "6 Mn at 2.50 to 2.60 Å, 2 Ta at 2.88 to 3.03 Å and 4 Sc at 2.94 to 3.07 Å [icosahedron]", "Mn4": "6 Mn at 2.50 to 2.58 Å, 3 Ta (1 at 2.97, 1 at 3.01 and 1 at 3.03 Å) and 3 Sc (1 at 2.98, 1 at 3.00 and 1 at 3.02 Å) [icosahedron]", "Mn6": "6 Mn at 2.52 to 2.66 Å, 1 Ta at 2.92 Å and 5 Sc at 3.00 to 3.06 Å [icosahedron]", "Mn7": "6 Mn at 2.53 to 2.66 Å, 4 Sc at 2.90 to 3.03 Å and 2 Ta at 2.97 and 2.98 Å [icosahedron]", "Mn8": "6 Mn at 2.56 to 2.66 Å and 6 Sc at 2.96 to 3.04 Å [icosahedron]"}, "lowest_mixture_of_other_formulas": [{"formula": "ScMn2", "space_group": "Fd-3m", "share_of_atoms": 0.614, "formation_energy_eV_per_atom": -0.138, "structure_is_by_analogy": true}, {"formula": "Sc6Mn23", "space_group": "Fm-3m", "share_of_atoms": 0.22, "formation_energy_eV_per_atom": -0.098, "structure_is_by_analogy": true}, {"formula": "TaMn", "space_group": "Pm-3m", "share_of_atoms": 0.167, "formation_energy_eV_per_atom": -0.131, "structure_is_by_analogy": true}], "energy_above_that_mixture_meV_per_atom": 55}, "notes_on_the_results": {"notes": ["The crystal's relaxation began in space group R3m with 12 atoms in the primitive cell, and didn't keep that symmetry."]}, "run_times": {"relaxation_and_ground_state": ["The learned potential PET-OMat, first guess at the structure, which DFT may not use (12 atoms): 9 s on 4 vCPUs (AMD EPYC).", "r²SCAN single point, 4 runs (12 atoms, spin-polarised): from 58 s to 1.7 min (both of those: 256 k-points, light settings) on 4 vCPUs (AMD EPYC), summing to 5.4 min.", "r²SCAN single point (12 atoms, 256 k-points, spin-polarised, light settings): 8.6 min on 16 vCPUs (AMD EPYC).", "r²SCAN relaxation, 18 runs (spin-polarised): from 22 s (12 atoms, 196 k-points, 4 steps) to 2.4 min (24 atoms, 120 k-points, 7 steps) on 16 vCPUs (AMD EPYC), summing to 18 min.", "r²SCAN single point, 21 runs (12 atoms): from 15 s (256 k-points, light settings) to 50 s (256 k-points, spin-polarised, light settings) on 4 vCPUs (AMD EPYC), summing to 12 min.", "r²SCAN single point, 51 runs (spin-polarised): from 17 s (12 atoms, 256 k-points, light settings) to 1.9 min (24 atoms, 240 k-points) on 16 vCPUs (AMD EPYC), summing to 26 min.", "r²SCAN single point with band energies, 2 runs (12 atoms, 500 k-points, bands at 311 k-points, spin-polarised): 1.9 to 2.0 min each on 16 vCPUs (AMD EPYC).", "r²SCAN single point with density of states (12 atoms, 108 k-points, 864-point k-mesh for the density of states, spin-polarised): 44 s on 16 vCPUs (AMD EPYC).", "r²SCAN+SOC single point with density of states (12 atoms, 108 k-points, 864-point k-mesh for the density of states): 4.9 min on 16 vCPUs (AMD EPYC).", "Together these used 18 vCPU-hours."]}}